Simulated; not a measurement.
{"formula": "Sr2ScPd4Ge3", "space_group": "P-4m2", "property": "Bader charges", "method": {"name": "r²SCAN, with Bader's analysis of the density", "program": "our DFT code", "known_error": "In our tests on over 100 crystals, our DFT code's and VASP's mean charges of an element differed by 0.01 e in the median, and by about 0.3 e at most, in perchlorates, where our DFT code's match a calculation with all the electrons."}, "notes": ["Sites are numbered by element in the order of the structure's list, and are given only where an element's atoms differ by 0.05 e or more.", "A Bader charge is not an oxidation state: in a salt it's usually smaller, and in an alloy it also counts how the atoms share the space.", "Our own script averages the atoms' charges, and gives any maximum of the density on a bond between two like atoms of a non-metal or metalloid to those atoms.", "Electrons between the atoms, as in an electride, count as an atom's unless the density has a maximum there."], "structure": {"cell": {"a": 4.317, "c": 10.89}, "sites": [["Sr", "2g", 0, 0.5, 0.2634], ["Sc", "1a", 0, 0, 0], ["Pd", "1c", 0.5, 0.5, 0.5], ["Pd", "1d", 0, 0, 0.5], ["Pd", "2g", 0, 0.5, 0.8536], ["Ge", "1b", 0.5, 0.5, 0], ["Ge", "2g", 0, 0.5, 0.6218]], "relaxed_in": "r²SCAN", "starting_structure": "a calculated one from the Alexandria database"}, "values": {"mean_charges_e": {"Sr": 1.38, "Sc": 1.51, "Pd": -0.87, "Ge": -0.27}, "charges_of_unlike_sites_e": {"Pd1": -0.57, "Pd2": -0.57, "Pd3": -1.16, "Ge1": -0.63, "Ge2": -0.09}, "mean_basin_volumes_Å3": {"Sr": 18.4, "Sc": 12.3, "Pd": 23.1, "Ge": 20.6}}, "ground_state": {"method": "r²SCAN", "program": "our DFT code", "energy_above_hull_meV_per_atom": 55, "magnetic_order": "none"}, "run_times": {"this_property": ["Our DFT code, r²SCAN single point with Bader charges (10 atoms, 432 k-points): 47 s on 4 vCPUs (AMD EPYC)."]}}